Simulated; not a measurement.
{"formula": "RbNa2AlH6", "space_group": "R3", "property": "relaxed structure and formation energy", "method": {"name": "r²SCAN", "program": "dft", "known_error": "On compounds other than oxides and halides in our tests, it missed measured formation enthalpies by 0.06 eV per atom and volumes by 1.6% on average. Its competing phases and elements may have used any of our builds. Put on one zero, their energies agreed within 0.13 meV per atom in nine of ten, but about one magnetic run in fifty ended in another state."}, "notes": ["The hull is built from a list of measured and predicted phases of these elements, in the same method. Most of those were relaxed by a learned potential and then loosely by DFT, which in a few left the potential's cell as it was.", "The formation energy leaves out zero-point energy, which matters with so much hydrogen.", "A label such as Na1 counts that element's sites, in the structure's order.", "The formation energy is relative to bcc Rb, bcc Na, fcc Al and H₂ molecules.", "Our list of phases has no other structure of this formula, so none was compared.", "The gap in r²SCAN is typically 20 to 30% too narrow, by our tests."], "structure": {"cell": {"a": 5.625, "c": 15.446}, "sites": [["Rb", "3a", 0, 0, 0], ["Na", "3a", 0, 0, 0.2323], ["Na", "3a", 0, 0, 0.7572], ["Al", "3a", 0, 0, 0.5625], ["H", "9b", 0.0532, 0.2899, 0.5012], ["H", "9b", 0.1467, 0.7575, 0.3004]], "relaxed_in": "r²SCAN", "before_relaxation": {"source": "a calculated one from the Alexandria database", "space_group": "R3", "cell": {"a": 5.626, "c": 15.304}, "sites": [["Rb", "3a", 0, 0, 0], ["Na", "3a", 0, 0, 0.2295], ["Na", "3a", 0, 0, 0.7538], ["Al", "3a", 0, 0, 0.5564], ["H", "9b", 0.0442, 0.2875, 0.494], ["H", "9b", 0.14, 0.7501, 0.2955]]}}, "values": {"formation_energy_eV_per_atom": -0.236, "energy_above_hull_meV_per_atom": 63, "cohesive_energy_eV_per_atom": 2.29, "band_gap_eV": 3.16, "gap_is_direct": false, "least_direct_gap_eV": 3.64, "density_g_per_cm3": 1.94, "volume_Å3_per_atom": 14.11, "magnetic_order": "none", "dimensions_of_bonding": 3, "is_polar": true, "nearest_neighbours_Å": {"Al–H": 1.76, "Na–H": 2.18, "Rb–H": 2.61}, "neighbours": {"Rb": "9 H (3 at 2.61, 3 at 3.14 and 3 at 3.19 Å)", "Na1": "6 H (3 at 2.18 and 3 at 2.51 Å)", "Na2": "6 H (3 at 2.25 and 3 at 2.35 Å)", "Al": "6 H (3 at 1.76 and 3 at 1.78 Å) [AlH₆ octahedron, angles 85 to 95°]", "H1": "1 Al at 1.78 Å, 2 Na at 2.25 and 2.51 Å and 1 Rb at 3.19 Å", "H2": "1 Al at 1.76 Å, 2 Na at 2.18 and 2.35 Å and 2 Rb at 2.61 and 3.14 Å"}, "shortest_distances_of_other_pairs_Å": {"Na–Al": 3.01, "Rb–Na": 3.54, "Rb–Al": 3.62, "Na–Na": 3.92}, "lowest_mixture_of_other_formulas": [{"formula": "Na3AlH6", "space_group": "P2_1/c", "share_of_atoms": 0.5, "formation_energy_eV_per_atom": -0.265, "structure_is_from": "the Materials Project"}, {"formula": "Rb2NaAlH6", "space_group": "Fm-3m", "share_of_atoms": 0.5, "formation_energy_eV_per_atom": -0.334, "structure_is_from": "Alexandria"}], "energy_above_that_mixture_meV_per_atom": 63}, "notes_on_the_results": {"notes": ["DFT reaches this structure both by itself and after a learned potential has taken the relaxation's first steps. No distortion of lower symmetry was looked for, except any that an order of spins or orbitals brings, so the crystal may be unstable against one.", "Through its 6 H, Na1 shares edges with 3 Al, and corners with 6 Na (Na–H–Na 111 to 151°). Through its 6 H, Na2 shares a face with 1 Al, and corners with 6 Na (Na–H–Na 111 to 151°) and 3 Al. Through its 6 H, Al shares a face with 1 Na, edges with 3 Na, and corners with 3 Na. That count leaves out Rb.", "No moments survive from a start with parallel spins.", "The band gap is indirect, from the zone-boundary point k = (0, 0.5, 1) to Γ. The least direct gap lies at a point near k = (0, 0, 0.21). Here k is in the reciprocal axes of the conventional cell."]}, "run_times": {"relaxation_and_ground_state": ["The learned potential PET-MAD, first guess at the structure, which DFT may not use (10 atoms): 14 s on 4 vCPUs (Intel Xeon).", "r²SCAN single point, 3 runs (10 atoms): from 9 s (4×4×4 k-mesh, spin-polarised) to 14 s (320 k-points) on 4 vCPUs (Intel Xeon), summing to 34 s.", "r²SCAN relaxation, 2 runs (10 atoms): 8 s (50 k-points, 3 steps) and 12 s (4×4×4 k-mesh, 6 steps) on 4 vCPUs (Intel Xeon).", "r²SCAN single point with band energies, 3 runs (10 atoms, 4×4×4 k-mesh): from 7 s (bands at 26 k-points) to 19 s (bands at 88 k-points) on 4 vCPUs (Intel Xeon), summing to 38 s.", "Together these used 7.1 vCPU-minutes."]}}